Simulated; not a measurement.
{"formula": "Hf5Al11", "space_group": "P4mm", "property": "electric field gradients and quadrupole couplings", "method": {"name": "r²SCAN", "program": "dft", "known_error": "In our tests on 74 crystals, 83 quadrupole couplings of various elements lay typically 10% from the measured ones, and within 25% four times in five, though small ones can be far off."}, "notes": ["The gradients are for atoms at rest. Vzz is the tensor's principal value of largest size. A coupling is the size of eQVzz/h, for the isotope's tabulated quadrupole moment Q (Stone, IAEA, INDC(NDS)-0833, 2021). A site's number counts its element's sites in the structure's order.", "Spin–orbit coupling is left out, which can move the gradients at and beside Hf. In our tests it moved some heavy elements' by next to nothing, and Bi's in Bi₂Se₃ by over half."], "structure": {"cell": {"a": 4.043, "c": 16.943}, "sites": [["Hf", "1a", 0, 0, 0], ["Hf", "1a", 0, 0, 0.2382], ["Hf", "1a", 0, 0, 0.481], ["Hf", "1b", 0.5, 0.5, 0.4976], ["Hf", "1b", 0.5, 0.5, 0.7386], ["Al", "1a", 0, 0, 0.7421], ["Al", "1b", 0.5, 0.5, 0.2408], ["Al", "1b", 0.5, 0.5, 0.9916], ["Al", "2c", 0.5, 0, 0.1176], ["Al", "2c", 0.5, 0, 0.3631], ["Al", "2c", 0.5, 0, 0.6167], ["Al", "2c", 0.5, 0, 0.8684]], "relaxed_in": "r²SCAN", "starting_structure": "a guess, made by putting other elements into another crystal's structure, and relaxing or resizing it with learned potentials"}, "values": {"sites": {"Hf1": {"Vzz_1e21_V_per_m2": -8.25, "asymmetry": 0.0, "isotope": "177Hf", "quadrupole_coupling_size_MHz": 673, "highest_NQR_line_MHz": 144}, "Hf2": {"Vzz_1e21_V_per_m2": -1.93, "asymmetry": 0.0, "isotope": "177Hf", "quadrupole_coupling_size_MHz": 157, "highest_NQR_line_MHz": 33.7}, "Hf3": {"Vzz_1e21_V_per_m2": 6.61, "asymmetry": 0.0, "isotope": "177Hf", "quadrupole_coupling_size_MHz": 539, "highest_NQR_line_MHz": 115}, "Hf4": {"Vzz_1e21_V_per_m2": 6.99, "asymmetry": 0.0, "isotope": "177Hf", "quadrupole_coupling_size_MHz": 569, "highest_NQR_line_MHz": 122}, "Hf5": {"Vzz_1e21_V_per_m2": -9.8, "asymmetry": 0.0, "isotope": "177Hf", "quadrupole_coupling_size_MHz": 799, "highest_NQR_line_MHz": 171}, "Al1": {"Vzz_1e21_V_per_m2": 3.33, "asymmetry": 0.0, "Vzz_axis": "along c", "isotope": "27Al", "quadrupole_coupling_size_MHz": 11.8, "highest_NQR_line_MHz": 3.54}, "Al2": {"Vzz_1e21_V_per_m2": 2.6, "asymmetry": 0.0, "Vzz_axis": "along c", "isotope": "27Al", "quadrupole_coupling_size_MHz": 9.23, "highest_NQR_line_MHz": 2.77}, "Al3": {"Vzz_1e21_V_per_m2": 3.08, "asymmetry": 0.0, "Vzz_axis": "along c", "isotope": "27Al", "quadrupole_coupling_size_MHz": 10.9, "highest_NQR_line_MHz": 3.28}, "Al4": {"Vzz_1e21_V_per_m2": 2.74, "asymmetry": 0.01, "Vzz_axis": "at right angles to c", "isotope": "27Al", "quadrupole_coupling_size_MHz": 9.71, "highest_NQR_line_MHz": 2.91}, "Al5": {"Vzz_1e21_V_per_m2": 1.85, "asymmetry": 0.53, "Vzz_axis": "at right angles to c", "isotope": "27Al", "quadrupole_coupling_size_MHz": 6.55, "highest_NQR_line_MHz": 1.87}, "Al6": {"Vzz_1e21_V_per_m2": 2.14, "asymmetry": 0.56, "Vzz_axis": "at right angles to c", "isotope": "27Al", "quadrupole_coupling_size_MHz": 7.6, "highest_NQR_line_MHz": 2.16}, "Al7": {"Vzz_1e21_V_per_m2": -1.11, "asymmetry": 0.14, "Vzz_axis": "along c", "isotope": "27Al", "quadrupole_coupling_size_MHz": 3.92, "highest_NQR_line_MHz": 1.17}}}, "ground_state": {"method": "r²SCAN", "program": "dft", "energy_above_hull_meV_per_atom": 73, "magnetic_order": "none"}, "notes_on_the_results": {"notes": ["By Löwdin's projections, Al1's p orbital along the axis of Vzz holds 0.55 electrons, and the two across it 0.76 each on average; Al3's p orbital along the axis of Vzz holds 0.57 electrons, and the two across it 0.76 each on average; Al4's p orbital along the axis of Vzz holds 0.62 electrons, and the two across it 0.78 each on average. These counts move charge from anions to cations, so they compare only between sites with like neighbours, and to about 0.03 electron. In our tests such counts followed large changes of a gradient, but not always those of about 10%.", "At Hf1, Hf2, Hf3, Hf4 and Hf5, a coarser mesh of k-points may change the gradient by up to a quarter, or by 0.04 × 10²¹ V/m² where it is small."]}, "run_times": {"this_property": ["r²SCAN single point with electric field gradients (16 atoms, 676 k-points): 30 s on 16 vCPUs (Intel Xeon).", "r²SCAN single point with electric field gradients (16 atoms, 288 k-points): 60 s on 4 vCPUs (Intel Xeon).", "r²SCAN single point (16 atoms, 288 k-points): 68 s on 4 vCPUs (Intel Xeon).", "Together these used 17 vCPU-minutes."]}}